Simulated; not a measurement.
{"formula": "TlPdPuS3", "space_group": "Cmcm", "property": "relaxed structure and formation energy", "method": {"name": "r²SCAN", "program": "dft", "known_error": "On compounds of Pa to Cm in our tests, with or without rVV10, it missed over 50 measured formation enthalpies by 0.07 to 0.08 eV per atom and 147 volumes by 2.2% on average."}, "notes": ["A learned potential took the relaxation's first steps, and DFT finished it. No distortion of lower symmetry was looked for, except any that an order of spins or orbitals brings, so the crystal may be unstable against one.", "The values with spin–orbit coupling rest on a further run, with no atom moved and the spins started along c. All the others leave it out. With Pa to Cm we haven't tested the coupling's effect on the formation energy against measurement, and it can differ much between functionals and between programs.", "The hull is built from a list of measured and predicted phases of these elements, in the same method. Most of those were relaxed by a learned potential and then loosely by DFT, which in a few left the potential's cell as it was.", "In our tests the cohesive energies of 22 transition metals missed by 0.4 eV per atom on average, and a compound carries its elements' errors in proportion.", "In our tests the cohesive energies of Th to Cm missed by up to 1 eV per atom.", "Without spin–orbit coupling, which lowers free atoms of Tl, Pb, Bi and Po, the cohesive energy is too high.", "The density takes Pu's mass number as 244.", "A label such as S1 counts that element's sites, in the structure's order.", "Our list of phases has no other structure of this formula, so none was compared.", "A partly filled 5f shell has several states in r²SCAN, and a calculation can end in one that is up to 0.1 eV per atom above the lowest, with another gap and another ranking of the magnetic orders.", "The moments on plutonium are the spins alone, without the orbital moment, which opposes the spin and is usually as large or larger. The real moments on plutonium, and their order, may be quite different, or they may vanish. With five 5f electrons plutonium's real moment is about 1 μB at most, and with six it is zero, so a larger spin here doesn't mean a larger real moment.", "Plutonium has no stable isotope, so this crystal is radioactive.", "r²SCAN can give a metal moments that are too large, or that the real one lacks, and can choose the wrong order."], "caution": "Some of these results are doubtful; see the notes after them.", "structure": {"cell": {"a": 4.057, "b": 13.28, "c": 10.421}, "sites": [["Tl", "4c", 0, 0.26, 0.25], ["Pd", "4c", 0, 0.5729, 0.25], ["Pu", "4a", 0, 0, 0], ["S", "4c", 0, 0.9575, 0.25], ["S", "8f", 0, 0.3699, 0.5332]], "relaxed_in": "r²SCAN", "before_relaxation": {"source": "a calculated one from the Alexandria database", "space_group": "Cmcm", "cell": {"a": 4.011, "b": 13.493, "c": 10.413}, "sites": [["Tl", "4c", 0, 0.2577, 0.25], ["Pd", "4c", 0, 0.5732, 0.25], ["Pu", "4a", 0, 0, 0], ["S", "4c", 0, 0.9617, 0.25], ["S", "8f", 0, 0.3712, 0.5313]]}}, "values": {"formation_energy_eV_per_atom": -1.119, "energy_above_hull_meV_per_atom": 77, "cohesive_energy_eV_per_atom": 4.17, "band_gap_eV": 0.0, "states_at_fermi_level_per_eV_per_atom": 0.21, "unenhanced_sommerfeld_coefficient_mJ_per_K2_per_mol_of_atoms": 0.5, "density_g_per_cm3": 7.7, "volume_Å3_per_atom": 23.4, "magnetic_order": "antiferromagnetic", "kind_of_order_is_decided_in_this_method": true, "net_moment_μB_per_formula_unit": 0.0, "formation_energy_with_spin_orbit_eV_per_atom": -1.106, "band_gap_with_spin_orbit_eV": 0.0, "states_at_fermi_level_with_spin_orbit_per_eV_per_atom": 0.28, "dimensions_of_bonding": 3, "is_polar": false, "nearest_neighbours_Å": {"Pd–S": 2.38, "Pu–S": 2.67, "Tl–Pd": 3.21}, "neighbours": {"Tl": "2 Pd at 3.21 Å and 4 S (2 at 3.29 and 2 at 3.32 Å) [TlS₄, all to one side, with angles of 69, 75 and 127°; 4 more S at 3.49 Å]", "Pd": "4 S (2 at 2.38 and 2 at 2.54 Å) and 2 Tl at 3.21 Å [PdS₄, with angles of 101, 106 and 143°]", "Pu": "6 S (2 at 2.67 and 4 at 2.69 Å) [PuS₆ octahedron, angles 82 to 98°]", "S1": "2 Pd at 2.54 Å, 2 Pu at 2.67 Å and 2 Tl at 3.32 Å", "S2": "1 Pd at 2.38 Å, 2 Pu at 2.69 Å and 1 Tl at 3.29 Å"}, "shortest_distances_of_other_pairs_Å": {"Pd–Pu": 3.44}, "lowest_mixture_of_other_formulas": [{"formula": "Pd3PuS4", "space_group": "Pm-3n", "share_of_atoms": 0.444, "formation_energy_eV_per_atom": -1.032, "structure_is_from": "Alexandria"}, {"formula": "TlPuS2", "space_group": "R-3m", "share_of_atoms": 0.306, "formation_energy_eV_per_atom": -1.547, "structure_is_from": "Alexandria"}, {"formula": "Tl4PuS4", "space_group": "C2/m", "share_of_atoms": 0.188, "formation_energy_eV_per_atom": -0.956, "structure_is_from": "Alexandria"}, {"formula": "TlPu2S6", "space_group": "Immm", "share_of_atoms": 0.062, "formation_energy_eV_per_atom": -1.36, "structure_is_by_analogy": true}], "energy_above_that_mixture_meV_per_atom": 77}, "notes_on_the_results": {"notes": ["The states at the Fermi level are averaged over about 0.1 eV. Its bands overlap so little that this average may be what gives it most of them, so they and the Sommerfeld coefficient are only rough.", "Through its 4 S, Tl shares edges with 1 Pd and 4 Pu, and corners with 2 Tl (Tl–S–Tl 75°) and 4 Pd. Through its 4 S, Pd shares edges with 1 Tl and 4 Pu, and corners with 4 Tl and 2 Pd (Pd–S–Pd 106°). Through its 6 S, Pu shares edges with 4 Tl, 4 Pd and 2 Pu, and corners with 2 Pu (Pu–S–Pu 156°).", "The formation energy is relative to hcp Tl, fcc Pd (ferromagnetic in r²SCAN, unlike the real metal; the moments lower that metal by about 10 meV per Pd atom), distorted δ-Pu (not its usual form, antiferromagnetic in r²SCAN, unlike the real metal) and orthorhombic S₈.", "Any gap is under 0.05 eV, as the valence and conduction bands touch or nearly do. r²SCAN puts the filled 5f levels of plutonium too high and the empty ones too low, which can close a gap.", "With spin–orbit coupling it has no gap, as the valence and conduction bands overlap by at least 0.05 eV. Without it there is none, as they overlap by at least 0.02 eV. The two overlaps come from different k-points, so a change in them needn't all be the coupling's."]}, "run_times": {"relaxation_and_ground_state": ["The learned potential PET-OMat, first guess at the structure, which DFT may not use (12 atoms): 8 s on 4 vCPUs (Intel Xeon).", "r²SCAN single point, 2 runs (12 atoms, spin-polarised): 64 s (144 k-points, light settings) and 76 s (48 k-points) on 4 vCPUs.", "r²SCAN single point, 11 runs (spin-polarised, light settings): from 29 s (12 atoms, 144 k-points) to 2.4 min (24 atoms, 81 k-points) on 16 vCPUs, summing to 10 min.", "r²SCAN relaxation, 3 runs (spin-polarised): from 1.7 min (12 atoms, 324 k-points, 3 steps) to 7.3 min (24 atoms, 162 k-points, 8 steps) on 16 vCPUs (Intel Xeon), summing to 15 min.", "r²SCAN single point with band energies, 3 runs (24 atoms, 162 k-points, spin-polarised): from 1.9 min (bands at 20 k-points) to 2.3 min (bands at 116 k-points) on 16 vCPUs (Intel Xeon), summing to 6.4 min.", "r²SCAN single point with density of states (24 atoms, 63 k-points, 504-point k-mesh for the density of states, spin-polarised): 65 s on 16 vCPUs (Intel Xeon).", "r²SCAN+SOC single point with density of states (24 atoms, 63 k-points, 504-point k-mesh for the density of states): 35 min on 16 vCPUs (Intel Xeon).", "r²SCAN+SOC single point with band energies (24 atoms, 63 k-points, bands at 15 k-points): 46 min on 16 vCPUs (Intel Xeon).", "Together these used 30 vCPU-hours."]}}